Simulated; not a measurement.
{"series": "Loss of L from Rh(MeCp)L as a neutral molecule, in the gas", "what_changes": "the ligand L", "about": "These values are gathered from the members' own records, and the series may have further members that aren't given here. A pair of members is compared in the methods that have both. The methods disagree on it if two put it in opposite orders, each by more than any stated margin, and it's otherwise too close to tell if one is within that margin. Signs are counted likewise. A percentage is null where the mean size is within the margin. Agreement between methods doesn't show that they're right.", "quantities": [{"quantity": "the reaction's enthalpy at 298 K, in kJ/mol", "methods_and_checks": ["Single points, in Gaussian bases, on PBE0-D3(BJ) structures, with shared vibrational and spin–orbit terms. CCSD(T) is in a triple-zeta basis, with MP2's correction to quadruple zeta. A member may never have been made. The check that follows covers only the members that are marked as within it. On 25 measured binding enthalpies of neutral ligands (mostly CO on transition metals, and amines and ethers on group 13), ωB97M-V is off by a mean of 13 kJ/mol (12%), and misses the marks that were set beforehand."], "members": [{"member": "Rh(MeCp)(cod) (L = cod, 1,5-cyclooctadiene)", "note": "ωB97M-V's reaction energy is 55 kJ/mol below CCSD(T)'s 402 (both electronic), so the main value is unsure.", "ωB97M-V": 338.6, "PBE0-D3(BJ)": 358.8, "r²SCAN-D4": 385.8, "ωB97M(2)": 404.7, "CCSD(T)": 393.5}, {"member": "Rh(MeCp)(chd) (L = chd, 1,3-cyclohexadiene)", "note": "ωB97M-V's reaction energy is 52 kJ/mol below CCSD(T)'s 373 (both electronic), so the main value is unsure.", "ωB97M-V": 311.8, "PBE0-D3(BJ)": 332.0, "r²SCAN-D4": 354.2, "ωB97M(2)": 377.6, "CCSD(T)": 363.9}, {"member": "Rh(MeCp)(C4H6) (L = C4H6, butadiene)", "note": "ωB97M-V's reaction energy is 46 kJ/mol below CCSD(T)'s 367 (both electronic), so the main value is unsure.", "ωB97M-V": 310.6, "PBE0-D3(BJ)": 329.7, "r²SCAN-D4": 350.1, "ωB97M(2)": 371.6, "CCSD(T)": 356.9}], "agreement": {"margin": 4.0, "all methods": {"on_each_member's_sign": {"agree": 3, "disagree": 0}, "on_each_pair's_order": {"agree": 2, "disagree": 0, "too_close_to_tell": 1}}, "PBE0-D3(BJ) against ωB97M-V": {"on_each_member's_sign": {"agree": 3, "disagree": 0}, "on_each_pair's_order": {"agree": 2, "disagree": 0, "too_close_to_tell": 1}, "mean_difference": 19.8, "mean_absolute_difference_as_percent_of_the_mean_size": 6.2, "mean_absolute_difference_in_changes_between_members_as_percent_of_their_mean_size": 3.9}, "r²SCAN-D4 against ωB97M-V": {"on_each_member's_sign": {"agree": 3, "disagree": 0}, "on_each_pair's_order": {"agree": 2, "disagree": 0, "too_close_to_tell": 1}, "mean_difference": 43.0, "mean_absolute_difference_as_percent_of_the_mean_size": 13.4, "mean_absolute_difference_in_changes_between_members_as_percent_of_their_mean_size": 27.5}, "ωB97M(2) against ωB97M-V": {"on_each_member's_sign": {"agree": 3, "disagree": 0}, "on_each_pair's_order": {"agree": 2, "disagree": 0, "too_close_to_tell": 1}, "mean_difference": 64.3, "mean_absolute_difference_as_percent_of_the_mean_size": 20.1, "mean_absolute_difference_in_changes_between_members_as_percent_of_their_mean_size": 18.2}, "CCSD(T) against ωB97M-V": {"on_each_member's_sign": {"agree": 3, "disagree": 0}, "on_each_pair's_order": {"agree": 2, "disagree": 0, "too_close_to_tell": 1}, "mean_difference": 51.1, "mean_absolute_difference_as_percent_of_the_mean_size": 16.0, "mean_absolute_difference_in_changes_between_members_as_percent_of_their_mean_size": 30.7}}}]}